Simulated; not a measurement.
{"formula": "AmOBr", "space_group": "P4/nmm", "property": "lattice thermal conductivity", "of": {"temperature_K": 600}, "method": {"name": "the phonons' Boltzmann equation with three-phonon, four-phonon and isotope scattering but none by electrons or spins, and wave-like tunnelling between branches, on forces from r²SCAN+rVV10", "program": "The DFT code, phono3py 4.13 and FourPhonon 1.3, with our own scripts for the force constants", "known_error": "In our test on six metals, against the lattice's part in published calculations that have the electrons' scattering, three came within 15% and three were about 2 to 4 times too high, and four carbides and nitrides that we checked for their high values were 4 to 9 times too high."}, "notes": ["The conductivity is a mean over directions, for the perfect lattice as it is at 0 K, whether or not that survives to this temperature.", "The force constants were fitted to the forces in 100 randomly displaced supercells, without the long-range forces of Born charges, which need a gap.", "Across weak bonds the value is the least sure: in three layered crystals, other random supercells moved it by 11 to 24%, and the ratio of the best direction to the worst by up to 37%.", "The forces are those of the ferromagnetic state that was calculated, at 0 K. Heat that the spins carry is left out, and so is their scattering of phonons. That scattering would lower the lattice's part, above all where the spins are disordered.", "The strongest bonds set the cubic forces' share, which says little of a loosely held atom.", "The carriers' medians are weighted by the heat that each mode carries, and that of the free path needn't be the product of the other two. These medians follow whichever modes still carry the heat, so more scattering can raise them.", "The carriers' speed along a direction is only its part that way, and the figures that name no direction are of the mean.", "Branches are counted from the lowest at each wavevector.", "The phonons' mesh has 2,601 wavevectors, and a listed mode's share of the heat is that of all its equivalent wavevectors together. The modes nearest Γ also stand for the longer waves that the mesh misses, so their shares, and those of the lowest frequencies, depend on the mesh. The four-phonon rates are sampled at random, so the lifetime and share of a mode that is scattered mostly that way can be far off.", "Tunnelling between branches is in the conductivity, and is left out of the shares of the heat and of the medians.", "The heat capacity and the diffusivity too are the vibrations' alone.", "The supercells' electrons are smeared by 0.2 eV, which weakens any anomaly that comes from the Fermi surface.", "Am is taken as one isotope, and the defects that radioactive decay leaves in a real crystal, which lower its conductivity, are left out.", "Wavevectors q are in the reciprocal axes of the conventional cell.", "The vibrations are calculated without spin–orbit coupling, which can shift them with such heavy atoms.", "We haven't tested the vibrations of any compound of Np, Pu, Am or Cm against measurement.", "The remaining notes are on the crystal's structure and ground state.", "Nearly all the compounds of Am from which the hull is built are copies of like elements' compounds, so a missing competing phase is likelier than usual.", "A partly filled 5f shell has several states in r²SCAN, and a calculation can end in one that is up to 0.1 eV per atom above the lowest, with another gap and another ranking of the magnetic orders. In our tests against measurement, r²SCAN bound trivalent americium too weakly, by about 0.8 eV for each Am atom, and tetravalent by 0.4. So it can make americium divalent where it really isn't.", "The ground state's moments on americium are the spins alone, without the orbital moments that spin–orbit coupling brings. In trivalent americium, the usual kind, the orbital moment cancels the spin, so americium may really have no moment.", "r²SCAN+rVV10 can give a metal moments that are too large, or that the real one lacks, and can choose the wrong order."], "caution": "The crystal's structure or ground state is in some doubt; see the notes after the results.", "values": {"conductivity_W_per_m_K": 2.3, "conductivity_by_axis_W_per_m_K": {"a": 3.3, "b": 3.3, "c": 0.42}, "isotopically_pure_conductivity_W_per_m_K": 2.3, "conductivity_in_100_nm_grains_W_per_m_K": 2.0, "conductivity_by_axis_within_one_100_nm_grain_W_per_m_K": {"a": 2.8, "b": 2.8, "c": 0.36}, "frequency_below_which_heat_is_carried_in_100_nm_grains_cm-1": {"50%": 62, "90%": 357}, "percent_of_heat_by_the_lowest_three_branches_in_100_nm_grains": 66, "lattice_thermal_diffusivity_mm2_per_s": 1.2, "isochoric_heat_capacity_MJ_per_m3_K": 1.96, "heat_carriers": {"median_free_path_nm": 8.6, "median_speed_km_per_s": 2.0, "median_lifetime_ps": 4.9, "percent_of_heat_capacity_that_carries_half_the_heat": 4.3}, "heat_carriers_along_the_best_direction": {"median_speed_km_per_s": 1.6, "median_lifetime_ps": 4.9, "percent_of_heat_capacity_that_carries_half_the_heat": 3.1}, "heat_carriers_along_the_worst_direction": {"median_speed_km_per_s": 0.84, "median_lifetime_ps": 4.8, "percent_of_heat_capacity_that_carries_half_the_heat": 0.97}, "frequency_below_which_heat_is_carried_cm-1": {"50%": 56, "90%": 350}, "percent_of_heat_by_frequency_cm-1": {"0 to 50": 42, "50 to 100": 35, "100 to 150": 5, "150 to 200": 0, "200 to 250": 0, "250 to 300": 1, "300 to 350": 7, "350 to 400": 6, "over 400": 4}, "percent_of_heat_by_branch": {"1": 21, "2": 22, "3": 27, "4": 3, "5": 1, "6": 1, "7 to 18": 25}, "modes_that_carry_the_most_heat": [{"branch": 3, "at": "q = (1/17, 0, 0)", "equivalent_wavevectors": 4, "frequency_cm-1": 19, "speed_km_per_s": 3.8, "lifetime_ps": 54, "percent_of_heat": 3.5}, {"branch": 2, "at": "q = (1/17, 1/17, 0)", "equivalent_wavevectors": 4, "frequency_cm-1": 17, "speed_km_per_s": 2.3, "lifetime_ps": 110, "percent_of_heat": 2.2}, {"branch": 3, "at": "q = (1/17, 0, 1/9)", "equivalent_wavevectors": 8, "frequency_cm-1": 22, "speed_km_per_s": 3.4, "lifetime_ps": 13, "percent_of_heat": 1.2}, {"branch": 3, "at": "q = (2/17, 1/17, 1/9)", "equivalent_wavevectors": 16, "frequency_cm-1": 42, "speed_km_per_s": 3.2, "lifetime_ps": 9.0, "percent_of_heat": 1.1}, {"branch": 3, "at": "q = (2/17, 0, 1/9)", "equivalent_wavevectors": 8, "frequency_cm-1": 39, "speed_km_per_s": 3.3, "lifetime_ps": 14, "percent_of_heat": 0.9}, {"branch": 2, "at": "q = (1/17, 1/17, 1/9)", "equivalent_wavevectors": 8, "frequency_cm-1": 19, "speed_km_per_s": 2.2, "lifetime_ps": 25, "percent_of_heat": 0.8}, {"branch": 2, "at": "q = (2/17, 1/17, 1/9)", "equivalent_wavevectors": 16, "frequency_cm-1": 27, "speed_km_per_s": 2.1, "lifetime_ps": 14, "percent_of_heat": 0.7}, {"branch": 3, "at": "q = (2/17, 0, 0)", "equivalent_wavevectors": 4, "frequency_cm-1": 38, "speed_km_per_s": 3.5, "lifetime_ps": 18, "percent_of_heat": 0.7}], "heat_capacity_weighted_anharmonic_linewidth_percent_of_frequency": 3.7, "cubic_forces_at_classical_thermal_displacements_percent_of_harmonic": 22, "four_phonon_percent_of_heat_carrying_phonons_scattering": 20, "tunnelling_percent_of_conductivity": 4}, "structure": {"origin_choice": 2, "cell": {"a": 3.941, "c": 7.945}, "sites": [["Am", "2c", 0.25, 0.25, 0.1536], ["O", "2a", 0.75, 0.25, 0], ["Br", "2c", 0.25, 0.25, 0.6502]], "relaxed_in": "r²SCAN+rVV10", "starting_structure": "a measured one from the Crystallography Open Database"}, "ground_state": {"method": "r²SCAN+rVV10", "program": "dft", "energy_above_hull_meV_per_atom": 0, "magnetic_order": "ferromagnetic", "kind_of_order_is_decided_in_this_method": false}, "notes_on_the_results": {"notes": ["In r²SCAN+rVV10 the crystal has no gap, or one of under 0.1 eV. Heat that electrons carry, which is most of a good metal's, is left out, and so is their scattering of phonons. In our test, InAs, InSb and black phosphorus, whose calculated gaps are under 0.1 eV, came within 13% of their measured conductivities. Cu, TiC and θ-TaN came within 15% of the lattice's part in published calculations that have that scattering, but W was 4 times as high. Al was about 2 to 3.5 times as high as published even without it. TiN, HfN, TaC and NbC, which were checked for their high values, were 4 to 9 times as high as published lattice parts.", "The conductivity would be 35% higher without four-phonon scattering, and 3% lower in the relaxation-time approximation.", "Our own correction for the longest sound waves, which phono3py's mesh samples poorly, gives 5% of the conductivity.", "The grains' walls are taken to scatter every phonon. The conductivity in grains includes 0.10 W/(m K) of tunnelling, which was calculated again with the walls' scattering added to the modes' widths. The values by axis within one grain include tunnelling.", "Tunnelling isn't calculated again for the mean values without four-phonon scattering and with one isotope of each element, but is held at 0.10 W/(m K).", "By the fitted force constants, the lowest optical mode at Γ is 79 cm⁻¹, moving the atoms mostly perpendicular to c, with 87% of its kinetic energy on Am and 13% on Br; and the lowest mode of the waves that double the cell, at Z, is 22 cm⁻¹, moving the atoms mostly along c, with 80% of its kinetic energy on Am and 15% on Br. Under 40 cm⁻¹ the fit can be off by tens of cm⁻¹, and can hide a weak instability. A mode can be low because its atoms are heavy, so these shares needn't show which atom is held most loosely.", "A separate calculation of its harmonic spectrum, by frozen waves, found no imaginary mode at its own wavevectors.", "The remaining notes are on the crystal's structure and ground state.", "The magnetic order is undecided, since the lowest states are too close to rank with confidence.", "r²SCAN puts the filled 5f levels of americium too high and the empty ones too low, which can close a gap, and then makes its magnetic order unreliable. Such salts are usually insulators, so the real crystal may well have a gap.", "Spin–orbit coupling takes the ground state's density of states at the Fermi level from 0.33 to 1.19 per eV per atom. So large a change may come from a sharp peak, and is then unreliable."]}, "run_times": {"this_property": ["Drawing of randomly displaced supercells: 1 s on 4 vCPUs (AMD EPYC).", "r²SCAN+rVV10 single point, 112 runs (spin-polarised): from 2.2 min (18 atoms, 42 k-points) to 20 min (30 atoms, 42 k-points) on 16 vCPUs (AMD EPYC), summing to 12 h.", "r²SCAN+rVV10 single point, with its SCF unconverged, 2 runs (spin-polarised): 7.7 min (24 atoms, 36 k-points) and 7.8 min (30 atoms, 3×3×3 k-mesh) on 16 vCPUs (AMD EPYC).", "phono3py and FourPhonon, phonon Boltzmann transport with three-phonon scattering and randomly sampled four-phonon processes, after a fit of force constants to given forces (6 atoms, 2,601 three-phonon q-points): 3.4 min on 16 vCPUs (AMD EPYC).", "Together these used 191 vCPU-hours."]}}